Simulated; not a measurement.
{"formula": "RbNaBi2O4", "space_group": "C2", "property": "relaxed structure and formation energy", "method": {"name": "r²SCAN", "program": "dft", "known_error": "On oxides and halides in our tests, it missed measured formation enthalpies by 0.07 eV per atom and volumes by 1% on average. Its competing phases and elements may have used any of our builds. Put on one zero, their energies agreed within 0.13 meV per atom in nine of ten, but about one magnetic run in fifty ended in another state."}, "notes": ["The values with spin–orbit coupling rest on a further run, with no atom moved. All the others leave it out. In our tests on four compounds of Pb, formation energies lay 0.12 eV per atom below measured enthalpies on average without the coupling, and 0.03 below with it.", "The hull is built from a list of measured and predicted phases of these elements, in the same method. Most of those were relaxed by a learned potential and then loosely by DFT, which in a few left the potential's cell as it was.", "Without spin–orbit coupling, which lowers free atoms of Tl, Pb, Bi and Po, the cohesive energy is too high.", "A label such as Bi1 counts that element's sites, in the structure's order.", "The formation energy is relative to bcc Rb, bcc Na, rhombohedral Bi and O₂ molecules.", "Our list of phases has no other structure of this formula, so none was compared.", "With spin–orbit coupling a gap in r²SCAN is usually too narrow, so it needn't be nearer the real one than the gap without."], "values": {"formation_energy_eV_per_atom": -1.432, "energy_above_hull_meV_per_atom": 40, "cohesive_energy_eV_per_atom": 3.65, "band_gap_eV": 2.47, "gap_is_direct": false, "least_direct_gap_eV": 2.49, "density_g_per_cm3": 6.06, "volume_Å3_per_atom": 20.22, "magnetic_order": "none", "formation_energy_with_spin_orbit_eV_per_atom": -1.342, "band_gap_with_spin_orbit_eV": 2.35, "least_direct_gap_with_spin_orbit_eV": 2.37, "dimensions_of_bonding": 3, "is_polar": true, "nearest_neighbours_Å": {"Bi–O": 2.08, "Na–O": 2.39, "Rb–O": 2.71}, "neighbours": {"Rb": "6 O (2 at 2.71, 2 at 2.95 and 2 at 3.05 Å)", "Na": "4 O (2 at 2.39 and 2 at 2.42 Å) [NaO₄, all to one side, with angles of 76, 101, 133 and 174°]", "Bi1": "4 O (2 at 2.09 and 2 at 2.28 Å) [BiO₄, all to one side, with angles of 79, 86, 101 and 155°]", "Bi2": "4 O (2 at 2.08 and 2 at 2.33 Å, the nearest two 106° apart) [BiO₄, all to one side, with angles of 78, 90, 106 and 159°]", "O1": "2 Bi at 2.08 and 2.28 Å, 1 Na at 2.39 Å and 1 Rb at 2.71 Å", "O2": "2 Bi at 2.09 and 2.33 Å, 1 Na at 2.42 Å and 2 Rb at 2.95 and 3.05 Å"}, "shortest_distances_of_other_pairs_Å": {"Bi–Bi": 3.41, "Na–Bi": 3.44, "Rb–Na": 3.58, "Rb–Bi": 3.64}, "lowest_mixture_of_other_formulas": [{"formula": "NaBiO2", "space_group": "C2/c", "share_of_atoms": 0.5, "formation_energy_eV_per_atom": -1.479, "structure_is_from": "the Materials Project"}, {"formula": "RbBiO2", "space_group": "C2/c", "share_of_atoms": 0.5, "formation_energy_eV_per_atom": -1.465, "structure_is_from": "the Materials Project"}], "energy_above_that_mixture_meV_per_atom": 40}, "structure": {"cell": {"a": 7.676, "b": 9.045, "c": 5.858, "beta": 127.29}, "sites": [["Rb", "2a", 0, 0, 0], ["Na", "2b", 0, 0.2277, 0.5], ["Bi", "2a", 0, 0.567, 0], ["Bi", "2b", 0, 0.7606, 0.5], ["O", "4c", 0.2049, 0.6216, 0.477], ["O", "4c", 0.2066, 0.7138, 0.9914]], "relaxed_in": "r²SCAN", "before_relaxation": {"source": "a calculated one from the Open Quantum Materials Database", "space_group": "C2", "cell": {"a": 7.674, "b": 8.177, "c": 5.943, "beta": 126.05}, "sites": [["Rb", "2a", 0, 0, 0], ["Na", "2b", 0, 0.2378, 0.5], ["Bi", "2a", 0, 0.5402, 0], ["Bi", "2b", 0, 0.7527, 0.5], ["O", "4c", 0.203, 0.5936, 0.4712], ["O", "4c", 0.2056, 0.708, 0.9875]]}}, "notes_on_the_results": {"notes": ["DFT reaches this structure both by itself and after a learned potential has taken the relaxation's first steps. No distortion of lower symmetry was looked for, except any that an order of spins or orbitals brings, so the crystal may be unstable against one.", "Through its 4 O, Na shares edges with 2 Bi, and corners with 4 Bi. Through its 4 O, Bi1 shares edges with 2 Na and 2 Bi. Through its 4 O, Bi2 shares edges with 2 Bi, and corners with 4 Na. That count leaves out Rb.", "No moments survive from a start with parallel spins.", "The band gap is indirect, from the zone-boundary point k = (0, 1, 0) to a point near k = (0.12, 1, 0.07). At their nearest, the two edges' k-points lie 0.19 Å⁻¹ apart. The least direct gap lies at a point near k = (0.1, 1, 0.06). Here k is in the reciprocal axes of the conventional cell.", "Without spin–orbit coupling, a wide gap in r²SCAN of an oxide of Bi is typically within about 10% of the measured edge of absorption."]}, "run_times": {"relaxation_and_ground_state": ["The learned potential PET-MAD, first guess at the structure, which DFT may not use (8 atoms): 16 s on 4 vCPUs (AMD EPYC).", "r²SCAN single point, 4 runs (8 atoms): from 10 s (45 k-points) to 24 s (252 k-points) on 4 vCPUs (Intel Xeon), summing to 76 s.", "r²SCAN relaxation, 3 runs (8 atoms): from 10 s (45 k-points, 2 steps) to 25 s (60 k-points, 8 steps) on 4 vCPUs (Intel Xeon), summing to 54 s.", "r²SCAN single point with band energies, 3 runs (8 atoms, 60 k-points): from 14 s (bands at 20 k-points) to 35 s (bands at 135 k-points) on 4 vCPUs (Intel Xeon), summing to 65 s.", "r²SCAN+SOC single point with band energies, 2 runs (8 atoms, 45 k-points): 8 s (bands at 14 k-points) and 10 s (with a search for the band edges over many further k-points) on 16 vCPUs (Intel Xeon).", "Together these used 19 vCPU-minutes."]}}